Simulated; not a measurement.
{"series": "CH2CCC* → CH2C* + C2* on NiSi(111)", "what_changes": "the layer that covers the face", "about": "These values are gathered from the members' own records, and the series may have further members that aren't given here. A pair of members is compared in the methods that have both. The methods disagree on it if two put it in opposite orders, each by more than any stated margin, and it's otherwise too close to tell if one is within that margin. Signs are counted likewise. A percentage is null where the mean size is within the margin. Agreement between methods doesn't show that they're right.", "quantities": [{"quantity": "the top above the reactants, in eV", "methods_and_checks": ["Plane-wave PAW DFT. rev-vdW-DF2 made the structures and vibrations, from starts that learned potentials proposed, and r²SCAN+rVV10, optB88-vdW and RPBE are single points on those structures. optB88-vdW is close kin to rev-vdW-DF2, so their agreement shows little. RPBE has no dispersion, so it binds large fragments too weakly, to the slab and to each other. A star marks what is adsorbed. Energies are electronic, with no zero-point energy unless they say so. PET-MAD ran with D3 dispersion. A covered cell keeps its whole layer, and no barrier to getting through that is counted. Against 15 barriers of small molecules on Ru, Rh, Ir and NiAl, derived from measurements (three are those of functionals that match molecular beams, one of them RPBE), the mean absolute error was 0.41 eV (46% of the mean size) in rev-vdW-DF2, 0.50 (55%) in r²SCAN+rVV10, 0.35 (39%) in optB88-vdW and 0.16 (18%) in RPBE. On average rev-vdW-DF2 put the 7 from the gas 0.56 eV (77%) too low, the 5 splittings on the surface 0.29 eV (31%) too low and the 3 recombinations 0.28 eV (22%) too high. In rev-vdW-DF2, 29 differences between them of over 0.2 eV (0.87 on average) were 58% off, and 86% had the right sign. So rev-vdW-DF2 missed our pass mark (0.2 eV and 25%, with differences under 50% off and 85% right in sign). RPBE met it. Trends between faces are barely tested. No measured case had a halogen, a precursor or a large ligand, or was on Mo or a silicide. That check is of clean faces. Among spectators only two values were checked, water's binding among O on Ru and CO's barrier to burning among O on Rh (with 0.44 of a layer, against the measured 0.5), and the mean absolute error was 0.18 eV (20% of the mean size) in rev-vdW-DF2, 0.33 (37%) in r²SCAN+rVV10, 0.18 (21%) in optB88-vdW and 0.27 (30%) in RPBE. These are too few for a pass."], "members": [{"member": "none", "rev-vdW-DF2": 2.04, "r²SCAN+rVV10": 2.25, "optB88-vdW": 1.97, "RPBE": 1.79}, {"member": "Si*, 15 in the cell, or 13.0 a nm²", "note": "Its own record lists doubts.", "rev-vdW-DF2": 1.52, "r²SCAN+rVV10": 1.5, "optB88-vdW": 1.48, "RPBE": 1.45}], "agreement": {"margin": 0.05, "all methods but RPBE": {"on_each_member's_sign": {"agree": 2, "disagree": 0}, "on_each_pair's_order": {"agree": 1, "disagree": 0}}, "all methods": {"on_each_member's_sign": {"agree": 2, "disagree": 0}, "on_each_pair's_order": {"agree": 1, "disagree": 0}}, "r²SCAN+rVV10 against rev-vdW-DF2": {"on_each_member's_sign": {"agree": 2, "disagree": 0}, "on_each_pair's_order": {"agree": 1, "disagree": 0}, "mean_difference": 0.095, "mean_absolute_difference_as_percent_of_the_mean_size": 6.5, "mean_absolute_difference_in_changes_between_members_as_percent_of_their_mean_size": 44.2}, "optB88-vdW against rev-vdW-DF2": {"on_each_member's_sign": {"agree": 2, "disagree": 0}, "on_each_pair's_order": {"agree": 1, "disagree": 0}, "mean_difference": -0.055, "mean_absolute_difference_as_percent_of_the_mean_size": 3.1, "mean_absolute_difference_in_changes_between_members_as_percent_of_their_mean_size": 5.8}, "RPBE against rev-vdW-DF2": {"on_each_member's_sign": {"agree": 2, "disagree": 0}, "on_each_pair's_order": {"agree": 1, "disagree": 0}, "mean_difference": -0.16, "mean_absolute_difference_as_percent_of_the_mean_size": 9.0, "mean_absolute_difference_in_changes_between_members_as_percent_of_their_mean_size": 34.6}}}]}